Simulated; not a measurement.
{"material": "amorphous SiO₂/largely crystalline HfO₂ with an oxide layer of 75% Po and 25% La", "family": "dipole layers between amorphous silica and largely crystalline hafnia", "design": {"dopant": "La", "codopant": "Po", "share": 75}, "added_cations_1e14_per_cm2": {"La": 1.81, "Po": 5.44}, "method": "Learned potentials made this structure. NEP89 quenched the two films, and PET-MAD relaxed them, and then, with every mass set to 25 u, melted the middle of the stack at 5000 K, held it at 3200 K for 4.5 ps, cooled it to 1400 K in 9 ps and then to 100 K, and relaxed it. r²SCAN at 500 eV (PAW, Γ point, dipole correction) then relaxed it for up to 12 steps, towards 0.12 eV/Å. Atoms tagged 0 stayed where the potentials put them, and those tagged 2 moved as one body. The undoped stacks' and crystalline oxides' values were calculated beforehand in the DFT code, with the same PAW files. A threshold shift is the vacuum step of a blank, which is the same stack with a layer of HfO₂, less this stack's.", "check_against_measurements": "This method missed its check: for six elements, differences between mean shifts were 0.32 V off, where 0.25 was allowed and predicting no change gives 0.44. That supports a large change's direction, and not its size. The other quantities are unchecked. No measured shift was compared for Po.", "limits": "There is no silicon channel, gate metal or fixed charge, and the layer was put at the interface by hand. The potentials have no explicit long-range electrostatics. PET-MAD's energies favour large dipoles more than r²SCAN's do, so it probably exaggerates differences between layers. The slab's free faces can set its gap. The melt's height is fixed by an assumed volume for each oxide, which the added thickness mostly repeats.", "note": "This is one small glass. Its step scatters from glass to glass by 0.6 to 1.2 V, depending on the layer, so only the mean of many is a prediction. A state's shares are as the DFT code divides it among the atoms, and another division would give other shares.", "zero_of_the_shifts": "The blank only adds HfO₂ to HfO₂, which should shift nothing, yet its vacuum step lies 0.26 ± 0.05 V from that of the stack with no layer, for an unknown cause. So the zero of these shifts is unsure by about that much, and those from the blank were mostly more negative than the measured ones.", "threshold_shift_of_all_cells_V": {"mean": -0.697, "standard_error": 0.066, "cells": 127, "mean_from_the_stack_with_no_layer": -0.438}, "r2SCAN": {"vacuum_step_hafnia_less_silica_eV": -1.401, "slab_gap_eV": 2.939, "highest_filled_state_shares": {"O": 0.93, "Si": 0.0, "Hf": 0.04, "Po": 0.03, "La": 0.0}, "lowest_empty_state_shares": {"O": 0.48, "Si": 0.0, "Hf": 0.05, "Po": 0.44, "La": 0.02}, "threshold_shift_V": 0.171, "largest_force_left_eV_per_angstrom": 1.048, "dopants": {"La": {"effective_coordination_number": 5.54, "oxygen_bond_angstrom": 2.464, "share_of_its_oxygens_on_Si": 0.09, "share_of_its_oxygens_on_Hf": 0.64}, "Po": {"effective_coordination_number": 3.79, "oxygen_bond_angstrom": 2.101, "share_of_its_oxygens_on_Si": 0.0, "share_of_its_oxygens_on_Hf": 0.67}}, "Si_O_Si_bridges": 48, "oxygens_on_one_Si": 1, "O_O_bonds": 0}, "structure_from_the_learned_potentials": {"cell_angstrom": [10.5, 10.5, 30.0], "elements": "O Si O O Si Si O O O O O Si O Si O Si O O Si O O O O Si Si O Si O Si O Si O O O Si Si O O Si O O O Si O Si O Si Si Si O O O Si Si O O O Si O O O O O O O Si O O O O O O O O O Hf Hf O O O O O O O O Hf O O O O O O O Hf O O O O O O Hf Hf O O O O Hf O Hf Hf O O O Hf Hf O O O O Hf O O O Hf O Hf O O O Hf Hf Hf O Hf O Hf O Hf Hf Hf Hf O O Hf O O O Po Po Po La Po O O La O O O O Po O O O Po O O O", "tags": "10000011001001100010110110111100101010111001000100110000111000100000101021221112222212211222121221111221111112211112122111212222222222111122111111111111111111111111111", "positions_angstrom": [[8.404, 9.513, 9.87], [5.124, 1.172, 6.463], [5.323, 3.706, 8.801], [8.865, 1.651, 6.166], [7.66, 2.62, 6.685], [10.136, 1.412, 7.136], [9.681, 3.676, 13.136], [2.578, 2.799, 14.572], [8.237, 4.099, 6.433], [4.528, 6.225, 8.807], [10.411, 9.064, 12.225], [8.641, 9.618, 8.293], [7.549, 8.554, 5.442], [3.446, 1.164, 11.988], [2.998, 2.705, 11.862], [0.167, 6.698, 8.827], [8.772, 8.165, 7.591], [3.753, 8.69, 9.268], [2.851, 9.964, 9.658], [9.89, 0.076, 8.015], [2.662, 1.404, 16.948], [5.815, 1.187, 16.991], [0.75, 8.021, 8.031], [9.764, 7.635, 11.773], [0.732, 10.444, 11.639], [2.434, 0.303, 8.327], [7.285, 8.838, 10.845], [8.133, 7.81, 11.763], [2.213, 3.897, 11.131], [3.331, 4.597, 10.236], [5.025, 7.752, 8.852], [9.002, 6.321, 5.623], [6.212, 1.855, 10.53], [10.246, 2.674, 8.165], [9.172, 2.292, 12.345], [6.013, 2.256, 8.998], [0.816, 5.194, 14.733], [3.163, 4.462, 7.404], [10.414, 2.394, 9.802], [1.536, 4.832, 12.279], [6.688, 10.037, 11.748], [3.552, 1.296, 6.083], [1.809, 5.321, 7.102], [0.456, 0.962, 10.32], [9.44, 5.14, 6.651], [1.423, 5.681, 8.655], [2.34, 0.419, 6.717], [0.207, 4.989, 13.251], [8.935, 7.883, 5.983], [7.305, 10.165, 7.569], [3.741, 0.516, 10.538], [10.007, 6.4, 12.812], [4.047, 4.688, 8.796], [1.264, 8.144, 6.482], [5.156, 1.198, 8.101], [0.493, 4.634, 6.381], [6.18, 8.034, 9.978], [6.366, 1.116, 11.96], [9.111, 2.666, 10.749], [9.471, 5.82, 8.129], [0.996, 1.225, 6.312], [10.416, 8.448, 5.578], [0.614, 9.681, 15.793], [2.024, 6.709, 6.235], [6.22, 2.295, 5.973], [6.49, 9.203, 6.521], [7.465, 2.416, 8.289], [5.609, 8.139, 7.376], [10.271, 7.105, 10.321], [2.268, 9.375, 6.195], [1.025, 3.472, 10.169], [5.518, 10.246, 5.786], [4.327, 4.93, 24.508], [2.894, 4.781, 20.574], [6.812, 10.178, 22.741], [8.286, 3.179, 24.128], [6.568, 4.895, 19.098], [2.91, 1.526, 20.03], [5.219, 10.219, 18.98], [1.562, 3.176, 22.742], [4.329, 8.428, 24.505], [6.809, 3.18, 22.745], [9.534, 3.187, 22.54], [4.33, 1.428, 24.505], [6.048, 5.504, 16.976], [5.697, 4.93, 23.035], [4.287, 10.181, 22.548], [8.141, 8.47, 20.666], [5.402, 1.427, 20.893], [1.562, 6.675, 22.744], [1.887, 1.424, 24.555], [9.582, 1.431, 24.494], [0.049, 1.773, 16.602], [0.448, 4.926, 23.027], [0.188, 8.467, 20.816], [7.141, 8.43, 24.556], [1.886, 4.923, 24.557], [2.674, 6.634, 18.778], [10.44, 6.765, 18.775], [7.524, 3.157, 18.237], [3.996, 3.19, 20.508], [0.451, 8.425, 23.025], [4.283, 6.681, 22.55], [5.387, 8.505, 20.889], [5.178, 6.658, 18.986], [3.814, 6.97, 15.044], [6.667, 8.413, 19.245], [7.467, 8.292, 17.187], [9.268, 6.572, 20.407], [0.452, 1.425, 23.024], [7.142, 1.428, 24.555], [7.722, 10.221, 18.862], [8.705, 5.201, 16.306], [9.202, 10.2, 20.383], [4.221, 10.368, 17.14], [1.887, 8.427, 24.556], [3.056, 4.869, 16.548], [6.811, 6.678, 22.746], [1.564, 10.176, 22.739], [6.542, 1.494, 19.093], [0.15, 1.311, 20.834], [3.16, 9.921, 15.322], [9.58, 4.931, 24.501], [4.023, 6.641, 17.199], [9.582, 8.427, 24.496], [8.288, 6.677, 24.129], [4.282, 3.184, 22.55], [9.534, 6.68, 22.54], [7.14, 4.928, 24.558], [3.032, 3.175, 24.134], [8.288, 10.177, 24.126], [5.699, 1.428, 23.034], [9.537, 10.179, 22.54], [3.034, 10.175, 24.131], [4.762, 8.488, 17.032], [9.582, 3.227, 20.447], [5.472, 4.944, 20.903], [3.86, 6.511, 20.512], [3.034, 6.675, 24.134], [5.7, 8.429, 23.033], [3.891, 10.096, 20.458], [0.072, 4.983, 20.981], [5.16, 3.252, 18.919], [1.408, 8.212, 19.134], [8.177, 4.661, 20.366], [8.198, 1.609, 20.368], [7.668, 6.636, 19.105], [3.388, 4.654, 14.532], [9.212, 9.614, 16.637], [1.465, 1.198, 15.167], [6.815, 3.163, 16.032], [2.088, 8.206, 14.891], [0.422, 3.321, 18.84], [2.812, 8.342, 20.684], [0.594, 5.217, 17.13], [9.325, 7.888, 15.519], [7.601, 1.882, 12.772], [1.678, 9.439, 10.615], [4.918, 1.179, 12.738], [7.52, 6.733, 15.811], [10.18, 1.055, 12.671], [5.287, 3.975, 14.691], [2.692, 9.809, 18.615], [1.204, 1.393, 18.549], [2.13, 0.375, 12.609], [1.889, 7.498, 16.758], [10.273, 9.64, 18.515]]}, "structure_after_r2SCAN": {"cell_angstrom": [10.5, 10.5, 30.0], "elements": "O Si O O Si Si O O O O O Si O Si O Si O O Si O O O O Si Si O Si O Si O Si O O O Si Si O O Si O O O Si O Si O Si Si Si O O O Si Si O O O Si O O O O O O O Si O O O O O O O O O Hf Hf O O O O O O O O Hf O O O O O O O Hf O O O O O O Hf Hf O O O O Hf O Hf Hf O O O Hf Hf O O O O Hf O O O Hf O Hf O O O Hf Hf Hf O Hf O Hf O Hf Hf Hf Hf O O Hf O O O Po Po Po La Po O O La O O O O Po O O O Po O O O", "tags": "10000011001001100010110110111100101010111001000100110000111000100000101021221112222212211222121221111221111112211112122111212222222222111122111111111111111111111111111", "positions_angstrom": [[8.397, 9.51, 9.872], [5.124, 1.172, 6.463], [5.323, 3.706, 8.801], [8.865, 1.651, 6.166], [7.66, 2.62, 6.685], [10.136, 1.412, 7.136], [9.593, 3.675, 12.944], [2.784, 2.152, 14.67], [8.237, 4.099, 6.433], [4.528, 6.225, 8.807], [10.397, 9.046, 12.208], [8.641, 9.618, 8.293], [7.549, 8.554, 5.442], [3.385, 1.145, 12.024], [2.922, 2.701, 11.939], [0.167, 6.698, 8.827], [8.772, 8.165, 7.591], [3.753, 8.69, 9.268], [2.837, 9.958, 9.653], [9.89, 0.076, 8.015], [2.403, 0.789, 17.062], [5.467, 0.502, 17.003], [0.75, 8.021, 8.031], [9.747, 7.623, 11.761], [0.72, 10.415, 11.608], [2.434, 0.303, 8.327], [7.281, 8.816, 10.834], [8.117, 7.784, 11.758], [2.174, 3.883, 11.126], [3.314, 4.536, 10.224], [5.025, 7.752, 8.852], [9.002, 6.321, 5.623], [6.172, 1.823, 10.524], [10.246, 2.674, 8.165], [9.108, 2.237, 12.276], [6.013, 2.256, 8.998], [0.655, 4.942, 14.701], [3.163, 4.462, 7.404], [10.388, 2.36, 9.789], [1.508, 4.846, 12.259], [6.654, 9.997, 11.746], [3.552, 1.296, 6.083], [1.809, 5.321, 7.102], [0.483, 0.954, 10.302], [9.44, 5.14, 6.651], [1.423, 5.681, 8.655], [2.34, 0.419, 6.717], [0.13, 4.935, 13.178], [8.935, 7.883, 5.983], [7.305, 10.165, 7.569], [3.681, 0.535, 10.554], [10.022, 6.419, 12.832], [4.047, 4.688, 8.796], [1.264, 8.144, 6.482], [5.156, 1.198, 8.101], [0.493, 4.634, 6.381], [6.178, 8.011, 9.977], [6.316, 1.073, 11.941], [9.025, 2.546, 10.667], [9.471, 5.82, 8.129], [0.996, 1.225, 6.312], [10.416, 8.448, 5.578], [0.216, 9.257, 15.828], [2.024, 6.709, 6.235], [6.22, 2.295, 5.973], [6.49, 9.203, 6.521], [7.465, 2.416, 8.289], [5.609, 8.139, 7.376], [10.254, 7.083, 10.319], [2.268, 9.375, 6.195], [0.954, 3.474, 10.208], [5.518, 10.246, 5.786], [3.858, 4.227, 24.535], [2.456, 4.093, 20.606], [6.342, 9.475, 22.768], [7.817, 2.476, 24.155], [6.164, 4.214, 19.143], [2.424, 0.932, 20.02], [4.808, 9.604, 19.034], [1.092, 2.472, 22.769], [3.86, 7.724, 24.532], [6.339, 2.477, 22.772], [9.065, 2.484, 22.567], [3.86, 0.726, 24.532], [5.737, 4.852, 17.031], [5.227, 4.227, 23.062], [3.818, 9.478, 22.575], [7.669, 7.773, 20.659], [4.924, 0.751, 20.925], [1.092, 5.972, 22.771], [1.418, 0.72, 24.582], [9.112, 0.728, 24.521], [0.156, 2.052, 16.334], [-0.021, 4.223, 23.054], [-0.277, 7.752, 20.844], [6.672, 7.727, 24.583], [1.417, 4.22, 24.584], [2.275, 5.954, 18.812], [10.057, 6.039, 18.817], [7.164, 2.462, 18.3], [3.599, 2.541, 20.532], [-0.018, 7.722, 23.052], [3.814, 5.978, 22.577], [4.922, 7.815, 20.869], [4.78, 5.934, 19.026], [3.402, 6.408, 15.102], [6.232, 7.716, 19.194], [7.03, 7.575, 17.166], [8.859, 5.889, 20.426], [-0.018, 0.722, 23.051], [6.673, 0.725, 24.582], [7.317, 9.534, 18.859], [8.312, 4.343, 16.286], [8.752, 9.483, 20.409], [3.866, 9.736, 17.182], [1.418, 7.724, 24.583], [2.778, 4.248, 16.541], [6.341, 5.975, 22.773], [1.095, 9.473, 22.766], [6.143, 0.807, 19.155], [-0.258, 0.579, 20.754], [2.887, 9.284, 15.367], [9.111, 4.228, 24.528], [3.602, 6.029, 17.258], [9.112, 7.724, 24.523], [7.818, 5.974, 24.156], [3.812, 2.481, 22.577], [9.065, 5.977, 22.567], [6.67, 4.225, 24.585], [2.563, 2.472, 24.161], [7.818, 9.474, 24.153], [5.23, 0.725, 23.061], [9.068, 9.476, 22.567], [2.565, 9.472, 24.158], [4.408, 7.841, 17.201], [9.112, 2.544, 20.47], [5.028, 4.24, 20.929], [3.425, 5.817, 20.544], [2.564, 5.972, 24.161], [5.23, 7.726, 23.06], [3.477, 9.365, 20.495], [-0.392, 4.275, 21.019], [4.776, 2.564, 18.928], [0.988, 7.517, 19.16], [7.72, 3.988, 20.431], [7.741, 0.89, 20.455], [7.289, 5.942, 19.088], [3.212, 4.164, 14.537], [8.871, 8.8, 16.727], [1.368, 0.831, 15.204], [6.414, 2.488, 16.082], [1.702, 7.695, 15.02], [-0.02, 2.662, 18.933], [2.358, 7.636, 20.73], [0.179, 4.473, 17.052], [9.184, 6.988, 15.948], [7.556, 1.818, 12.755], [1.643, 9.407, 10.567], [4.881, 1.132, 12.737], [7.18, 5.939, 15.884], [10.146, 1.039, 12.625], [5.171, 3.744, 14.703], [2.246, 9.188, 18.711], [0.864, 0.801, 18.628], [2.086, 0.318, 12.598], [1.539, 6.996, 16.872], [9.87, 8.927, 18.562]]}, "run_times": ["melt and quench of 2 cells with the learned potential PET-MAD, 64 runs (167 atoms): 2,121 to 5,614 s each on 4 vCPUs (AMD EPYC, Intel Xeon).", "r²SCAN relaxation, 128 runs (167 atoms): 525 to 2,650 s each on 16 vCPUs (AMD EPYC, Intel Xeon).", "HSE06 single point, 4 runs (167 atoms): 605 to 1,013 s each on 16 vCPUs (AMD EPYC)."]}